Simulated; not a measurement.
{"formula": "YCr2Fe10", "space_group": "Immm", "property": "magnetic moments under pressure", "method": {"name": "r²SCAN, from cells of slightly less and more volume with the shape and atoms relaxed, at 0 K", "program": "dft", "known_error": "In our tests of r²SCAN on three strongly magnetic metals, the net moment's fall with pressure was within 12% of the measured one in two of them, but three times too small in YFe₂, and in 29 crystals whose d ln m/d ln V was 1 or more, another meta-GGA found no magnetic order in half, and typically differed by a factor of two in the rest."}, "notes": ["The remaining notes are on the crystal's structure and ground state.", "r²SCAN puts the magnetic metals Cr, Fe and Co too low in energy beside many of their compounds, so one that has been made can seem unstable, most of all where that element is among its competing phases.", "r²SCAN can give a metal moments that are too large, or that the real one lacks, and can choose the wrong order."], "caution": "Some of these results are doubtful; see the notes after them.", "values": {"log_moment_slope_with_log_volume": 0.95, "hydrostatic_bulk_modulus_GPa": 131}, "structure": {"cell": {"a": 4.821, "b": 8.473, "c": 8.472}, "sites": [["Y", "2a", 0, 0, 0], ["Cr", "4i", 0, 0, 0.369], ["Fe", "4g", 0, 0.3555, 0], ["Fe", "4h", 0, 0.2936, 0.5], ["Fe", "4j", 0.5, 0, 0.2312], ["Fe", "8k", 0.25, 0.25, 0.25]], "relaxed_in": "r²SCAN", "starting_structure": "a calculated one from the Materials Project"}, "ground_state": {"method": "r²SCAN", "program": "dft", "energy_above_hull_meV_per_atom": 104, "magnetic_order": "ferrimagnetic"}, "notes_on_the_results": {"notes": ["With 2% less and more volume (steps of 0.02 in ln V), and the shape and atoms relaxed, in the same magnetic order, the pressure changes by +2.70 and −2.53 GPa, which is a bulk modulus of 131 GPa. Each 1% of volume changes a by 0.34%, b by 0.39% and c by 0.27%.", "The integral of the spin density's size, which is 2.67 μB per atom, changes by −1.99% when squeezed and by +1.81% when stretched, so d ln m/d ln V is 0.95. The net moment changes by −0.310 and +0.285 μB per formula unit.", "Its elastic constants didn't settle whether the structure is mechanically stable, and these results are for it with its symmetry kept.", "The remaining notes are on the crystal's structure and ground state.", "In its magnetic order, a distortion shifts atoms by up to 0.05 Å, which is averaged out in the structure that is given."]}, "run_times": {"this_property": ["r²SCAN relaxation in a fixed cell, 8 runs (13 atoms, 500 k-points, spin-polarised): from 55 s (1 step) to 3.4 min (4 steps) on 16 vCPUs (Intel Xeon), summing to 20 min."]}}